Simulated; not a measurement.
{"material": "amorphous Hf₀.₇Lu₀.₃O₁.₈₅ on monolayer MoSe₂", "family": "amorphous insulators on monolayer channels", "design": {"channel": "MoSe2", "host": "Hf", "guest": "Lu", "share": 0.3, "nitrogen": 0}, "what": "one cell of amorphous Hf₀.₇Lu₀.₃O₁.₈₅", "formula": "Hf24Lu10O63", "method": "Quenched from the melt with the learned potential PET-MAD, which also gave the vibrations, and relaxed with its cell in r²SCAN (our DFT code). The gap with vibrations is from one snapshot, so its difference from the gap at rest is noisy. A gap is at Γ. It passes over one filled level for every 20 anions, and up to as many empty ones that are spread over fewer than ten atoms. The optical permittivity is from r²SCAN in VASP.", "check_against_measurements": {"summary": "This method failed its check, against 20 barriers for holes by photoemission on MoS₂ and WS₂ of one or more layers. A change of insulator was 1.31 eV off (root mean square), where 0.5 was allowed and predicting no change gives 1.28. The values were 1.0 eV off, and the worst, one each of TiO₂ and ZnO, 2.5 eV. Three changes of channel on silica were 0.95 eV off, against 0.57. Six conduction edges by internal photoemission were from 0.4 eV too low to 1.4 eV too high. These figures are from before hydrogen was tethered to the anions in the melt. The channel's gap, which the barrier for electrons subtracts, is unchecked, as are the density, the permittivity and the bonds.", "properties": {}}, "caveats": ["By our own rule, a cell is partly crystallised if its cations' strongest Bragg peak is over half a perfect crystal's. Glassy ones have 0.15 to 0.4 of it, and some lie between.", "The hybrid's gaps of these glasses can miss those of real films by about 2 eV either way. Silica's is 9.9 eV against a measured 8.9 (Afanas'ev and Stesmans, 2000)."], "quench_ps": 13.8, "partly_crystallised": false, "density_g_cm3": 9.456, "optical_permittivity_zz": 4.165, "gap_ev": {"r2scan": 4.582, "hse06": 5.669, "dielectric_dependent_pbe0": 6.322, "dielectric_dependent_pbe0_with_vibrations": 6.068}, "cations": {"Hf": {"anions_around": 6.25, "median_bond_angstrom": 2.086}, "Lu": {"anions_around": 7.3, "median_bond_angstrom": 2.297}}, "largest_force_left_ev_angstrom": 0.036, "structure_from_learned_potential": {"lattice_angstrom": [[10.758, 0.0, 0.0], [0.0, 10.758, 0.0], [0.0, 0.0, 10.758]], "sites_fractional": [["O", 0.0378, 0.5326, 0.048], ["Hf", 0.8767, 0.4003, 0.4166], ["Hf", 0.9438, 0.1772, 0.8039], ["Hf", 0.4958, 0.9564, 0.8904], ["O", 0.3395, 0.449, 0.6826], ["O", 0.0145, 0.8908, 0.5341], ["O", 0.4314, 0.6256, 0.0993], ["Hf", 0.0345, 0.4704, 0.8737], ["O", 0.7546, 0.8939, 0.2631], ["Lu", 0.2792, 0.0166, 0.6328], ["O", 0.9117, 0.8536, 0.8417], ["O", 0.268, 0.5715, 0.2863], ["Hf", 0.6075, 0.1372, 0.6843], ["O", 0.9289, 0.7039, 0.625], ["O", 0.0985, 0.9315, 0.0964], ["O", 0.3092, 0.3582, 0.1599], ["O", 0.7424, 0.8754, 0.5107], ["Lu", 0.9064, 0.6027, 0.1947], ["O", 0.9971, 0.2371, 0.4554], ["O", 0.1934, 0.8546, 0.7403], ["O", 0.0737, 0.0714, 0.8901], ["Hf", 0.6156, 0.2615, 0.3835], ["O", 0.4553, 0.9893, 0.551], ["Hf", 0.5142, 0.473, 0.5912], ["O", 0.6656, 0.5933, 0.9616], ["Lu", 0.2328, 0.5239, 0.0867], ["Hf", 0.59, 0.5216, 0.1138], ["O", 0.519, 0.3004, 0.7156], ["O", 0.1874, 0.5888, 0.522], ["Lu", 0.8641, 0.081, 0.458], ["O", 0.9183, 0.304, 0.9503], ["O", 0.1186, 0.6161, 0.7741], ["O", 0.0002, 0.0258, 0.315], ["O", 0.6505, 0.6396, 0.5362], ["Lu", 0.1459, 0.3892, 0.5864], ["Hf", 0.7986, 0.5695, 0.6387], ["O", 0.6385, 0.9665, 0.7501], ["O", 0.3207, 0.9456, 0.9874], ["O", 0.222, 0.0483, 0.4277], ["Hf", 0.3486, 0.7968, 0.1088], ["O", 0.9455, 0.4553, 0.5782], ["O", 0.243, 0.8245, 0.5096], ["O", 0.7494, 0.2153, 0.7878], ["Hf", 0.6468, 0.0007, 0.1429], ["Hf", 0.191, 0.0932, 0.0437], ["Hf", 0.112, 0.7276, 0.6203], ["Hf", 0.9233, 0.9136, 0.1666], ["O", 0.5234, 0.3726, 0.9868], ["O", 0.4603, 0.3132, 0.4718], ["Hf", 0.6943, 0.734, 0.3796], ["O", 0.8888, 0.7605, 0.0606], ["O", 0.417, 0.6565, 0.6175], ["O", 0.8428, 0.5906, 0.3907], ["O", 0.7515, 0.4022, 0.0976], ["O", 0.5526, 0.1045, 0.0131], ["Lu", 0.3246, 0.6255, 0.8037], ["Hf", 0.3485, 0.2888, 0.7927], ["O", 0.0687, 0.2015, 0.1477], ["O", 0.6764, 0.1375, 0.5125], ["O", 0.5508, 0.1195, 0.2655], ["O", 0.2427, 0.2131, 0.6647], ["O", 0.316, 0.2077, 0.9647], ["O", 0.0459, 0.3203, 0.753], ["Hf", 0.1157, 0.886, 0.3774], ["Lu", 0.5542, 0.8094, 0.6265], ["Hf", 0.3415, 0.6795, 0.4287], ["O", 0.6911, 0.6397, 0.2149], ["O", 0.6467, 0.4936, 0.723], ["O", 0.8266, 0.0786, 0.1094], ["O", 0.2415, 0.4455, 0.8998], ["O", 0.9595, 0.4099, 0.2491], ["O", 0.508, 0.7906, 0.4052], ["O", 0.5335, 0.3664, 0.2357], ["O", 0.0004, 0.7747, 0.2789], ["O", 0.4275, 0.0881, 0.7746], ["O", 0.2126, 0.3307, 0.4063], ["Hf", 0.1351, 0.1835, 0.3269], ["Hf", 0.8833, 0.2731, 0.136], ["Hf", 0.8539, 0.8742, 0.6625], ["Lu", 0.4147, 0.9796, 0.3519], ["O", 0.896, 0.0635, 0.6572], ["O", 0.2796, 0.8248, 0.281], ["O", 0.6996, 0.399, 0.4884], ["O", 0.2963, 0.1146, 0.2064], ["O", 0.4931, 0.8959, 0.1731], ["O", 0.456, 0.7911, 0.8208], ["Hf", 0.3608, 0.4112, 0.3303], ["Hf", 0.7605, 0.7466, 0.9191], ["O", 0.2323, 0.7075, 0.9862], ["Hf", 0.4497, 0.2406, 0.0995], ["O", 0.7256, 0.7407, 0.7345], ["Lu", 0.7098, 0.3935, 0.8838], ["Lu", 0.0982, 0.8446, 0.9109], ["O", 0.796, 0.238, 0.315], ["O", 0.8657, 0.5328, 0.8222], ["O", 0.4668, 0.5399, 0.4144], ["O", 0.6562, 0.8822, 0.9887]]}, "structure_after_r2scan": {"lattice_angstrom": [[10.526, 0.012, -0.019], [0.012, 10.559, -0.137], [-0.019, -0.137, 11.126]], "sites_fractional": [["O", 0.0382, 0.5284, 0.0457], ["Hf", 0.8818, 0.4028, 0.4133], ["Hf", 0.9378, 0.1785, 0.8076], ["Hf", 0.501, 0.9569, 0.8862], ["O", 0.3297, 0.4445, 0.6831], ["O", 0.0108, 0.8935, 0.5301], ["O", 0.4241, 0.6311, 0.1063], ["Hf", 0.0363, 0.4772, 0.8732], ["O", 0.7613, 0.8982, 0.2694], ["Lu", 0.2788, 0.0138, 0.6297], ["O", 0.9106, 0.8532, 0.8425], ["O", 0.2659, 0.5693, 0.2874], ["Hf", 0.5986, 0.1324, 0.6691], ["O", 0.9229, 0.7083, 0.6278], ["O", 0.1119, 0.9223, 0.0944], ["O", 0.307, 0.3545, 0.1607], ["O", 0.7442, 0.8789, 0.5148], ["Lu", 0.8997, 0.5935, 0.1886], ["O", 0.9982, 0.2364, 0.4568], ["O", 0.1921, 0.8583, 0.7368], ["O", 0.0715, 0.0723, 0.8976], ["Hf", 0.6211, 0.2616, 0.3808], ["O", 0.4663, 0.0012, 0.5553], ["Hf", 0.5082, 0.4675, 0.5906], ["O", 0.6511, 0.5933, 0.9618], ["Lu", 0.2361, 0.5228, 0.0865], ["Hf", 0.589, 0.529, 0.1168], ["O", 0.5101, 0.2967, 0.7073], ["O", 0.1829, 0.5877, 0.5191], ["Lu", 0.8703, 0.067, 0.4639], ["O", 0.9057, 0.3045, 0.9513], ["O", 0.1171, 0.6194, 0.7713], ["O", 0.0054, 0.0256, 0.3128], ["O", 0.655, 0.6409, 0.5365], ["Lu", 0.1412, 0.382, 0.5852], ["Hf", 0.794, 0.5672, 0.6426], ["O", 0.6477, 0.9689, 0.7462], ["O", 0.329, 0.9474, 0.9862], ["O", 0.2267, 0.0503, 0.4264], ["Hf", 0.3357, 0.8064, 0.1126], ["O", 0.9444, 0.4591, 0.5764], ["O", 0.2452, 0.8268, 0.5136], ["O", 0.7434, 0.2176, 0.7812], ["Hf", 0.6482, 0.9902, 0.1419], ["Hf", 0.1937, 0.0949, 0.0437], ["Hf", 0.1091, 0.7284, 0.6187], ["Hf", 0.9305, 0.9098, 0.1659], ["O", 0.5337, 0.368, 0.9938], ["O", 0.4602, 0.3079, 0.467], ["Hf", 0.7, 0.7364, 0.3835], ["O", 0.8869, 0.7573, 0.0593], ["O", 0.4144, 0.6514, 0.6165], ["O", 0.8438, 0.5915, 0.3804], ["O", 0.7673, 0.4285, 0.1077], ["O", 0.5566, 0.0989, 0.0179], ["Lu", 0.3252, 0.6262, 0.8021], ["Hf", 0.342, 0.2846, 0.7935], ["O", 0.0678, 0.1988, 0.147], ["O", 0.6837, 0.1407, 0.5069], ["O", 0.555, 0.1179, 0.2624], ["O", 0.2313, 0.2077, 0.6697], ["O", 0.3195, 0.2089, 0.9657], ["O", 0.0366, 0.3255, 0.7557], ["Hf", 0.1158, 0.8842, 0.3808], ["Lu", 0.5519, 0.8065, 0.625], ["Hf", 0.3398, 0.6783, 0.4276], ["O", 0.6847, 0.6523, 0.2167], ["O", 0.6417, 0.4892, 0.7228], ["O", 0.8293, 0.0744, 0.1107], ["O", 0.2435, 0.4452, 0.8996], ["O", 0.9737, 0.407, 0.2519], ["O", 0.5081, 0.7923, 0.4112], ["O", 0.5372, 0.3691, 0.2355], ["O", 0.0034, 0.7732, 0.2751], ["O", 0.4244, 0.0866, 0.7747], ["O", 0.2146, 0.329, 0.4083], ["Hf", 0.1365, 0.1823, 0.3229], ["Hf", 0.886, 0.2758, 0.1366], ["Hf", 0.8432, 0.8795, 0.6733], ["Lu", 0.4207, 0.9811, 0.3542], ["O", 0.9012, 0.0651, 0.6603], ["O", 0.2797, 0.8241, 0.2879], ["O", 0.703, 0.4018, 0.4878], ["O", 0.2961, 0.1102, 0.2067], ["O", 0.491, 0.8904, 0.1793], ["O", 0.4544, 0.7944, 0.8097], ["Hf", 0.3599, 0.4087, 0.328], ["Hf", 0.7639, 0.7351, 0.9154], ["O", 0.2343, 0.7067, 0.9806], ["Hf", 0.4558, 0.2396, 0.1006], ["O", 0.7174, 0.7399, 0.7378], ["Lu", 0.7088, 0.396, 0.8856], ["Lu", 0.101, 0.8476, 0.9048], ["O", 0.798, 0.2466, 0.3053], ["O", 0.862, 0.548, 0.8302], ["O", 0.466, 0.5365, 0.4192], ["O", 0.6531, 0.8743, 0.9858]]}, "run_times": ["r²SCAN and HSE06 on the channel in our DFT code, 2 runs (3 to 12 atoms): 10 to 58 s each on 16 vCPUs (AMD EPYC).", "melt, quench and vibrations of the glass with PET-MAD, 6 runs (97 atoms): 1,562 to 2,015 s each on 4 vCPUs (AMD EPYC).", "r²SCAN relaxation of the glass in our DFT code, 6 runs (97 atoms): 125 to 621 s each on 16 vCPUs (AMD EPYC, Intel Xeon).", "levels of the glass in our DFT code, once with HSE06 and twice with dielectric-dependent PBE0, 6 runs (97 atoms): 399 to 731 s each on 16 vCPUs (AMD EPYC, Intel Xeon).", "melt and quench of the film with PET-MAD, 16 runs (126 atoms): 710 to 1,511 s each on 4 vCPUs (AMD EPYC, Intel Xeon).", "relaxation of the sheet on the film with PET-MAD and D3, 16 runs (162 atoms): 271 to 607 s each on 4 vCPUs (AMD EPYC, Intel Xeon).", "r²SCAN+rVV10 relaxation of the stack in our DFT code, 16 runs (162 atoms): 100 to 324 s each on 16 vCPUs (AMD EPYC, Intel Xeon)."]}